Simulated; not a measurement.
{"formula": "C3H2F3N3S", "space_group": "P2_1/c", "property": "orbital make-up of the electronic states", "method": {"name": "r²SCAN+rVV10, with Löwdin's projections of the states", "program": "our DFT code", "known_error": "In our tests on 61 crystals, our DFT code and VASP agreed within 0.05 eV on a centre and 1 point on a share nine times in ten, but another choice of orbitals often changes a share by 10 to 60% of itself, and typically moves a centre by 0.1 eV, or by 0.3 for an early metal's d and 0.7 for a metal's p."}, "notes": ["Our DFT code projects the states on free atoms' orbitals, made orthogonal by Löwdin's method, and our own script averages over energy, so counts and shares are approximate.", "A shell's centre is the mean energy of the middle 80% of its filled states, over all its element's atoms, and its marks are the means around their 10% and 90% points. Its count includes its share of the bonds, so a formally empty shell has one too.", "Energies are from the valence-band top, and states are counted down to −12 eV. A shell may have gaps between its marks, so its centre is a mean and needn't be a level. Weight in a distant band can pull a mark far out, and the centre too.", "The shares of the highest filled and the lowest empty state are means over any states that are degenerate with them. Those within 0.3 eV can differ, since a flatter band nearby can outweigh that state.", "The rest of the states lies in shells that aren't named, such as most elements' outer s, or in no orbital, as between the atoms.", "The remaining notes are on the crystal's structure and ground state.", "In a crystal of molecules, the gap in r²SCAN+rVV10 was typically 35 to 45% narrower than by G₀W₀ in our tests."], "caution": "Some of these results are doubtful; see the notes after them.", "structure": {"cell": {"a": 8.686, "b": 6.993, "c": 10.678, "beta": 117.59}, "sites": [["C", "4e", 0.1393, 0.2082, 0.4549], ["C", "4e", 0.2579, 0.007, 0.087], ["C", "4e", 0.3536, 0.6704, 0.6585], ["H", "4e", 0.0175, 0.545, 0.8844], ["H", "4e", 0.117, 0.0549, 0.2854], ["N", "4e", 0.0859, 0.0621, 0.3665], ["N", "4e", 0.101, 0.2325, 0.5611], ["N", "4e", 0.1703, 0.1063, 0.1346], ["S", "4e", 0.2665, 0.1056, 0.9419], ["F", "4e", 0.2787, 0.7413, 0.2274], ["F", "4e", 0.362, 0.7069, 0.0653], ["F", "4e", 0.4809, 0.1312, 0.7454]], "relaxed_in": "r²SCAN+rVV10", "starting_structure": "a measured one from the Crystallography Open Database"}, "values": {"filled_shells": {"C 2p": {"electrons_per_atom": 1.9, "centre_eV": -6.76, "lower_mark_eV": -10.6, "upper_mark_eV": -2.0}, "H 1s": {"electrons_per_atom": 0.5, "centre_eV": -7.97, "lower_mark_eV": -10.3, "upper_mark_eV": -5.3}, "N 2p": {"electrons_per_atom": 3.6, "centre_eV": -4.83, "lower_mark_eV": -10.0, "upper_mark_eV": -0.7}, "S 3p": {"electrons_per_atom": 3.8, "centre_eV": -3.91, "lower_mark_eV": -7.9, "upper_mark_eV": -1.6}, "F 2p": {"electrons_per_atom": 5.1, "centre_eV": -6.38, "lower_mark_eV": -10.0, "upper_mark_eV": -4.6}}, "shares_within_0.3_eV_of_the_valence_band_top_percent": {"N 2p": 69, "C 2p": 18, "S 3p": 10, "F 2p": 1, "the rest": 1}, "shares_within_0.3_eV_of_the_conduction_band_bottom_percent": {"C 2p": 42, "N 2p": 32, "S 3p": 15, "F 2p": 3, "the rest": 8}, "shares_of_the_highest_filled_state_percent": {"N 2p": 70, "C 2p": 18, "S 3p": 10, "F 2p": 1, "the rest": 1}, "shares_of_the_lowest_empty_state_percent": {"C 2p": 43, "N 2p": 30, "S 3p": 16, "F 2p": 3, "the rest": 8}}, "ground_state": {"method": "r²SCAN+rVV10", "program": "our DFT code", "energy_above_hull_meV_per_atom": 232, "magnetic_order": "none"}, "notes_on_the_results": {"notes": ["What a shell has below the lowest energy that is counted, as in the 2s bands of N, O and F, is left out, so its count can be short. That limit may run through a band here, so the marks and centres of C 2p and H 1s may depend on it.", "The remaining notes are on the crystal's structure and ground state.", "Its volume ends 6% smaller than in the measured structure from which it began. The calculation leaves out thermal and zero-point expansion."]}, "run_times": {"this_property": ["Our DFT code, r²SCAN+rVV10 single point with density of states (48 atoms, 36 k-points, 336-point k-mesh for the density of states): 61 s on 16 vCPUs (AMD EPYC)."]}}